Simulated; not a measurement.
{"formula": "CuC4ONH7Cl", "space_group": "C2/m", "property": "Seebeck coefficient against doping and temperature", "of": {"carriers": "electrons"}, "method": {"name": "Boltzmann equation at a constant relaxation time, on r²SCAN's bands with spin–orbit coupling and without rVV10", "program": "The DFT code and BoltzTraP2 26.3.1", "known_error": "In our only tests with gaps over 1 eV in r²SCAN, on three oxides and TiCoSb, whose gaps reach 2.2 eV, it fell short of all 14 measured coefficients, typically by a third."}, "notes": ["BoltzTraP2 interpolated the bands from 141 k-points that symmetry leaves distinct, and misses further points near the edges by about 1 meV.", "Each mass is that of one parabolic band with as many electrons and the same conductivity or Seebeck coefficient.", "The values without an axis are for grains of all orientations side by side. In so low a symmetry the axes are the conductivity's principal ones, which are found anew at each doping and temperature.", "While one sign of carrier conducts, the coefficient depends on how the relaxation time changes with energy, and not on its length. The second set of values has scattering in proportion to the density of states, which in doped crystals missed measurements by more, nearly always falling short, and sometimes had the wrong sign.", "The highest power factor is sought among the dopings of 10¹⁷ to 10²¹ per cm³ that give the coefficient the carriers' own sign, and leave the Fermi level within 0.5 eV of the gap.", "Doping only moves the Fermi level in the static crystal's bands, which is crude at 10²¹ per cm³. Phonon drag and polarons are left out, and whether the crystal can be so doped or so heated isn't calculated.", "The remaining notes are on the crystal's structure and ground state.", "r²SCAN binds monovalent Cu in halides too weakly against divalent Cu and the metal, by 0.3 to 0.5 eV for each Cu atom in our tests against measurement. So it makes the real CuCl, CuBr and CuI unstable, and halides with less Cu too stable.", "r²SCAN+rVV10 puts Cu's and Ag's filled d levels too high, so such a compound's gap is typically 0.6 to 1.1 eV too narrow, and can close."], "values": {"net_doping_per_cm3": [1e+18, 1e+19, 1e+20, 1e+21], "seebeck_coefficient_microvolt_per_K": {"300 K": [-675, -477, -282, -109], "600 K": [-742, -543, -345, -147], "900 K": [-768, -569, -371, -170]}, "seebeck_coefficient_with_scattering_by_density_of_states_microvolt_per_K": {"300 K": [-613, -415, -223, -73], "600 K": [-704, -506, -309, -124], "900 K": [-742, -544, -346, -150]}, "seebeck_coefficient_by_axis_microvolt_per_K": {"best conducting": {"300 K": [-678, -480, -285, -112], "600 K": [-743, -545, -346, -148], "900 K": [-765, -567, -368, -165]}, "second": {"300 K": [-676, -478, -283, -107], "600 K": [-740, -542, -344, -146], "900 K": [-767, -569, -370, -169]}, "third": {"300 K": [-664, -466, -271, -100], "600 K": [-740, -541, -344, -152], "900 K": [-782, -584, -386, -192]}}, "conductivity_over_relaxation_time_1e18_per_ohm_m_s": {"300 K": [0.007, 0.069, 0.68, 5.9], "600 K": [0.0053, 0.053, 0.52, 4.6], "900 K": [0.0041, 0.041, 0.4, 3.6]}, "conductivity_over_relaxation_time_by_axis_1e18_per_ohm_m_s": {"best conducting": {"300 K": [0.011, 0.11, 1.0, 9.2], "600 K": [0.0082, 0.082, 0.81, 7.3], "900 K": [0.0063, 0.063, 0.62, 5.5]}, "second": {"300 K": [0.0079, 0.079, 0.77, 6.7], "600 K": [0.006, 0.06, 0.59, 5.2], "900 K": [0.0046, 0.045, 0.45, 4.0]}, "third": {"300 K": [0.0024, 0.024, 0.23, 1.8], "600 K": [0.0017, 0.017, 0.17, 1.4], "900 K": [0.0013, 0.013, 0.13, 1.2]}}, "fermi_level_above_the_conduction_band_bottom_eV": {"300 K": [-0.14, -0.08, -0.02, 0.07], "600 K": [-0.34, -0.22, -0.1, 0.04], "900 K": [-0.56, -0.38, -0.2, 0.0]}, "conductivity_mass_in_electron_masses": {"300 K": [4.1, 4.1, 4.1, 4.8], "600 K": [5.3, 5.3, 5.4, 6.1], "900 K": [6.9, 7.0, 7.0, 7.9]}, "seebeck_mass_in_electron_masses": {"300 K": [4.1, 4.1, 4.1, 4.0], "600 K": [3.4, 3.4, 3.4, 3.0], "900 K": [2.8, 2.8, 2.8, 2.4]}, "highest_power_factor_over_relaxation_time_1e10_W_per_m_K2_s": {"300 K": 7.8, "600 K": 11, "900 K": 11}, "doping_at_that_power_factor_per_cm3": {"300 K": 5e+20, "600 K": 6e+20, "900 K": 7e+20}, "seebeck_coefficient_at_that_power_factor_microvolt_per_K": {"300 K": -157, "600 K": -187, "900 K": -197}, "gap_of_these_bands_eV": 2.93}, "structure": {"cell": {"a": 11.494, "b": 8.53, "c": 8.085, "beta": 130.55}, "sites": [["N", "4i", 0.0831, 0, 0.7338], ["H", "4i", 0.3261, 0, 0.9474], ["H", "8j", 0.0718, 0.2435, 0.6993], ["H", "8j", 0.1738, 0.1485, 0.6328], ["H", "8j", 0.2432, 0.104, 0.0403], ["Cu", "4i", 0.0883, 0, 0.2454], ["C", "4i", 0.2342, 0, 0.9545], ["C", "4i", 0.2898, 0, 0.4607], ["C", "8j", 0.0719, 0.1414, 0.6182], ["O", "4i", 0.4201, 0, 0.5943], ["Cl", "4g", 0, 0.2106, 0]], "relaxed_in": "r²SCAN+rVV10", "starting_structure": "a measured one from the Crystallography Open Database"}, "ground_state": {"method": "r²SCAN+rVV10", "program": "dft", "energy_above_hull_meV_per_atom": 221, "magnetic_order": "none"}, "notes_on_the_results": {"notes": ["The bands have a gap of 2.93 eV, against a gap of 2.94 eV without spin–orbit coupling.", "Within 0.3 eV of their bottom, the conduction bands have minima at the zone-boundary point k = (1, 0, 0) (one valley). Here k is in the reciprocal axes of the conventional cell. Valleys with a barrier of under 15 meV between them count as one.", "The remaining notes are on the crystal's structure and ground state.", "Its volume ends 5% smaller than in the measured structure from which it began. The calculation leaves out thermal and zero-point expansion."]}, "run_times": {"this_property": ["r²SCAN single point (30 atoms, 32 k-points): 13 s on 4 vCPUs (AMD EPYC).", "r²SCAN single point (30 atoms, 144 k-points): 13 s on 16 vCPUs (AMD EPYC).", "r²SCAN single point with band energies, 2 runs (30 atoms, 32 k-points): 8 s (bands at 19 k-points) and 12 s (bands at 76 k-points) on 16 vCPUs (AMD EPYC).", "r²SCAN+SOC single point with band energies, 2 runs (30 atoms, 32 k-points): 28 s (bands at 44 k-points) and 57 s (bands at 137 k-points) on 16 vCPUs (AMD EPYC).", "BoltzTraP2, band interpolation and Boltzmann transport (30 atoms, 11 bands, 141 irreducible k-points): 4 s on 4 vCPUs (Intel Xeon).", "BoltzTraP2, band interpolation and search for valleys (30 atoms, 11 bands, 141 irreducible k-points): 2 s on 4 vCPUs (Intel Xeon).", "Together these used 33 vCPU-minutes."]}}